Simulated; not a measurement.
{"capacitor": "A film of tetragonal (P4mm) BaTiO₃ (001), 17 cation planes thick, ending in TiO₂, at the polar bulk's lattice, between Rh(001) electrodes", "model": "It's a periodic stack at 0 K, which starts as one domain with abrupt, coherent interfaces, though the search may move their outermost anions. One slab of the electrode joins the film's top to the next image's bottom, which shorts the capacitor. The cell's area is 15.7 Å², each plane has 1 of the film's cations, and the electrodes are strained onto it. All but three planes at each face of the film move sideways as one, so in its middle the octahedra can't tilt, nor the film polarise in its plane. Each electrode is centred on the fourfold axis of a simple perovskite's cell, and the stack is held to whatever symmetry it has.", "method": "Plane-wave PAW DFT in VASP 6.6.1 at 520 eV, with 6 irreducible k-points, Gaussian smearing of 0.15 eV and no spin. For each face the learned potential PET-MAD proposed structures, from the registries that keep a simple perovskite's fourfold axis, at one orientation of the electrode. The whole stack's atoms and its third cell vector were then relaxed in r²SCAN+rVV10, with PET-MAD proposing the steps. Every other method is a single point on that structure. A barrier is the distance from the Fermi level to the film's band edge, extrapolated to its outermost cations along the straight line of the electrostatic potential at its middle's atoms, whose slope is the field. In a polar (001) fluorite that line is fitted with a tail from each face, which falls to 31% a plane, so its field is the one that the middle would have without the faces' distortions. r²SCAN+rVV10's edges are those of a crystal that repeats the film's middle, on a Γ-centred mesh and without spin–orbit coupling. Each other method's edges are those, moved by its difference from r²SCAN+rVV10 in the bulk. r²SCAN+rVV10, PBEsol, LDA and RPBE, whose gaps are too small, are each self-consistent in the whole stack, as is TASK, whose gap is wider. The values with HSE06's edges keep r²SCAN+rVV10's potential and Fermi level in the stack. Here HSE06 is also self-consistent in the whole stack, electrode included, on a coarser mesh of 3 irreducible k-points, of 4×4, with its exact exchange on 2×2. Its difference from r²SCAN+rVV10 on that mesh is added to r²SCAN+rVV10's values on the usual one. A hybrid isn't reliable in metals, so neither HSE06 value is a reference for the other. As a second code, Quantum ESPRESSO 7.5 repeats PBEsol on the same structure and k-points, with PseudoDojo's norm-conserving pseudopotentials at 84 Ry.", "known_errors": "These ideal interfaces miss our marks against measured ones, which are rough, oxidised and full of defects. Our 52 barriers with HSE06's edges are a mean of 0.6 eV (28%) off, counting three that we couldn't calculate as wholly wrong, and their changes between electrodes 0.47 eV (94%), with 71% of signs right. In GaN the Fermi level always came out too near the valence band, by up to 1.2 eV. In our own tests, HSE06 in the whole stack differed from its edges alone by a mean of 0.15 eV, and by up to 0.7 (25%). An electrode twice as thick moved two stacks' barriers by up to 0.07 eV (3%), and Quantum ESPRESSO matched VASP's PBEsol barriers to a mean of 0.01 eV (under 1%). Faces of nearly the same energy can have very different barriers, and the search can miss a lower one. Between HfO₂, Hf₀.₅Zr₀.₅O₂ and ZrO₂ on one electrode, beyond the usual shift between those films, 30% of the barriers differed by over 0.25 eV (14% of their mean), and the worst by 2.5 eV, which can reverse the change on switching. So such a difference may come from the face that was found, and not from the film or electrode.", "numerical_checks": "The relaxation took 7 DFT points, and left a largest force of 0.038 eV/Å. A single point with spin kept some moments, but changed the energy by under 0.005 eV a cell, which is too little to tell whether the stack is magnetic. A finer k-mesh moves PBEsol's barriers by up to 0.083 eV (4.5% of its gap), and the voltage across the film from -0.537 to -0.456 V (by 15%).", "doubts": ["Some of these results are doubtful; see the notes after them."], "the_film's_bulk": {"lattice": "stress-free", "atoms_in_its_cell": 5, "that_cell's_r²SCAN+rVV10_edges_A": [3.965, 3.965, 4.061], "angles_deg": [90.0, 90.0, 90.0], "gaps_eV": {"r²SCAN+rVV10": 2.23, "PBEsol": 1.83, "LDA": 1.78, "RPBE": 1.91, "TASK": 2.62, "HSE06": 3.33}, "the_polar_phase's_r²SCAN+rVV10_polarisation_across_the_film_uC_per_cm2": 34.4, "its_PBEsol_optical_permittivity": 5.65}, "the_electrodes": {"crystal": "fcc Rh", "face": "Rh(001)", "r²SCAN+rVV10_bulk_a_b_c_A": [3.795, 3.795, 3.795], "principal_strains_to_fit_the_film_percent": [4.5, 4.5], "atomic_planes": 5, "atoms_in_its_first_plane": {"Rh": 2}}, "outcome_polarised_upwards": "It stays polar, with 76% of the bulk's polarisation across its middle.", "barriers_on_the_coarser_mesh_eV": {"r²SCAN+rVV10": {"for_electrons": [0.37, -0.5]}, "HSE06": {"for_electrons": [0.63, -0.54]}}, "notes_on_the_results": {"doubts": ["In this stack, in r²SCAN+rVV10 a band edge at a face is past the Fermi level, so carriers have spilled into the film. ", "The whole stack's exact exchange is on a halved mesh. "]}, "run_times": ["search for an interface's structure with the learned potential PET-MAD, 2 runs (28 atoms): 25 to 26 s each on 8 vCPUs (AMD EPYC).", "first relaxation of a capacitor with the learned potential PET-MAD (53 atoms): 12 s on 8 vCPUs (AMD EPYC).", "PBEsol single points of a capacitor, and of a crystal that repeats its film's middle, in Quantum ESPRESSO (53 atoms): 466 s on 32 vCPUs (Intel Xeon)."]}